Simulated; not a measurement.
{"formula": "ZrSe2", "space_group": "P-3m1", "property": "the gap's shift by zero-point motion and by warming, and its slope", "method": {"name": "the gap with temperature, starting from the crystal as relaxed in r²SCAN+rVV10", "program": "VASP 6.6.1; our DFT code; the learned potential PET-OMAD", "settings": {"functional": "r2SCAN"}, "run_in": "r²SCAN", "in_general": "Second-order perturbation theory (Allen, Heine and Cardona, non-adiabatic) shifts the ground state's band edges by PBEsol's or r²SCAN's harmonic phonons, corrected for long polar waves. Thermal expansion comes from a learned potential, which relaxes the crystal itself, and its effect from the ground state's method. Anharmonicity, spin–orbit coupling and excitons are omitted. PBE's zero-point shifts mostly lie within 25% of measured ones (Miglio and others, 2020), and slopes are usually too gentle. A run that names no functional takes r²SCAN where the tool allows that for the crystal, and otherwise PBEsol. In our tests on 15 crystals, r²SCAN's zero-point shifts were 40% over measured ones at the median. PBEsol's shifts are ABINIT's or Quantum ESPRESSO 7.5's, with our own pseudopotentials. r²SCAN's are VASP's, from displaced supercells. Our scripts join the sums and work out α, the expansion, supercells' force constants and, outside ABINIT, the longest waves."}, "values": {"zero-point_shift_of_the_gap_with_r²SCAN's_phonons_in_meV": null, "shift_of_the_gap_at_300_K_from_the_static_crystal's_with_r²SCAN's_phonons_in_meV": null, "change_of_the_gap_with_temperature_near_300_K_with_r²SCAN's_phonons_in_meV/K": null, "change_of_the_gap_with_temperature_near_300_K_at_a_fixed_lattice_with_r²SCAN's_phonons_in_meV/K": -0.05, "zero-point_shift_of_the_gap_at_a_fixed_lattice_with_r²SCAN's_phonons_in_meV": -59, "shift_of_the_gap_at_300_K_at_a_fixed_lattice_with_r²SCAN's_phonons_in_meV": -56, "band_gap_at_300_K_with_r²SCAN's_phonons_in_eV": null, "Fröhlich_coupling_α_of_the_more_strongly_coupled_carrier_with_r²SCAN's_phonons": 1.5}, "structure": {"cell": {"a": 3.788, "c": 6.183}, "sites": [["Zr", "1a", 0, 0, 0], ["Se", "2d", "1/3", "2/3", 0.2537]], "relaxed_in": "r²SCAN+rVV10", "starting_structure": "a calculated one from the Materials Project"}, "notes_on_the_results": {"notes": ["The gap with temperature, by the non-adiabatic theory of Allen, Heine and Cardona in VASP, with r²SCAN's electrons and harmonic phonons in the ground state's own cell. Between the ground state's band edges this calculation has a gap of 0.62 eV.", "At a fixed lattice, zero-point motion moves the valence edge (at Γ) by +31 meV and the conduction edge (at L) by −28, and so the gap by −59. At 300 K these are +25, −30 and −56 meV.", "For comparison, the long-range field of polar phonons alone would bind a hole by 43 meV (α = 1.5, with ⟨√m⟩² = 1.2 electron masses), and an electron by 31 meV (α = 1.1, with ⟨√m⟩² = 0.65 electron masses). That is Fröhlich's αħω, with ε∞ = 10.6, ε₀ = 35.9 and a mean polar phonon of 28 meV. The Born charges and ε∞ are by perturbation theory in our DFT code, with r²SCAN.", "The phonons' mean energy is 18 meV. The atoms' root mean square displacements along one axis at 0 and 300 K are, in pm: Se 4.2 and 9.7; Zr 4.2 and 10.5.", "The thermal expansion is by the quasi-harmonic approximation to first order, in the learned potential PET-OMAD, on a structure that the potential relaxed and DFT didn't. Put on the ground state's own cell, it changes the volume by +0.46% at 0 K and +1.90% at 300 K, by which temperature it has changed a by +0.29% and c by +1.31%. In r²SCAN+rVV10 that moves the gap by +23 and +101 meV, with a slope of +0.133 meV/K near 300 K. That expansion may be far off, as the learned potential that gives it has no dispersion, which layers, chains and molecules need.", "At a fixed lattice, the gap changes by −0.050 meV/K near 300 K. With the expansion's +23 and +101 meV, its shifts at 0 and 300 K would be −36 and +46 meV, with a slope of +0.083 meV/K, but those totals count as no value.", "The phonons were calculated in one supercell, of 54 atoms and with one wave vector for its electrons, and interpolated to a mesh of 32×32×20, with a correction for longer polar waves. Halving that mesh moves the shifts at 0 and 300 K by 9 and 6 meV, and the slope by 0.08 meV/K, so they are rough. The sum's broadening, of 20 meV, makes the polar phonons' part of the slope a tenth or two too steep."]}, "run_times": {"this_calculation": ["Our DFT code, r²SCAN single point (3 atoms, 320 k-points): 4 s on 4 vCPUs (Intel Xeon).", "Our DFT code, r²SCAN DFPT permittivity and Born charges with their ground state (3 atoms, 320 k-points, 1,568-point k-mesh for the field's response in a reduced basis): 4.8 min on 4 vCPUs (Intel Xeon).", "The learned potential PET-OMAD, relaxation, and quasi-harmonic phonons in supercells (3-atom unit cell): 43 s on 4 vCPUs (Intel Xeon).", "Our DFT code, r²SCAN+rVV10 single point, 4 runs (3 atoms, 576 k-points): 9 s each on 4 vCPUs (Intel Xeon), summing to 36 s.", "Our DFT code, r²SCAN+rVV10 single point with band energies, 4 runs (3 atoms, 320 k-points, bands at 38 k-points): 5 s each on 4 vCPUs (Intel Xeon), summing to 20 s."]}}